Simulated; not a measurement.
{"formula": "Tl(H2)(SH)", "space_group": "Pmc2_1", "property": "electric field gradients and quadrupole couplings", "method": {"name": "r²SCAN+rVV10", "program": "dft", "known_error": "In our tests on 74 crystals, 83 quadrupole couplings of various elements lay typically 10% from the measured ones, and within 25% four times in five, though small ones can be far off."}, "notes": ["The gradients are for atoms at rest. Vzz is the tensor's principal value of largest size. A coupling is the size of eQVzz/h, for the isotope's tabulated quadrupole moment Q (Stone, IAEA, INDC(NDS)-0833, 2021). A site's number counts its element's sites in the structure's order.", "Spin–orbit coupling is left out, which can move the gradients at and beside Tl. In our tests it moved some heavy elements' by next to nothing, and Bi's in Bi₂Se₃ by over half.", "We haven't compared a gradient at Tl with measurement, so the known error doesn't cover it.", "Our tests had no ²H.", "The remaining notes are on the crystal's structure and ground state.", "The gap in r²SCAN+rVV10 is typically 20 to 30% too narrow, by our tests.", "With spin–orbit coupling a gap in r²SCAN+rVV10 is usually too narrow, so it needn't be nearer the real one than the gap without."], "structure": {"cell": {"a": 4.031, "b": 6.631, "c": 7.175}, "sites": [["Tl", "2a", 0, 0.2176, 0], ["H", "2b", 0.5, 0.196, 0.4065], ["H", "2b", 0.5, 0.366, 0.6888], ["H", "2b", 0.5, 0.4763, 0.6669], ["S", "2b", 0.5, 0.0488, 0.2777]], "relaxed_in": "r²SCAN+rVV10", "starting_structure": "a calculated one from the Alexandria database"}, "values": {"sites": {"Tl": {"Vzz_1e21_V_per_m2": 5.75, "asymmetry": 0.34}, "H1": {"Vzz_1e21_V_per_m2": 2.28, "asymmetry": 0.01, "isotope": "2H", "quadrupole_coupling_size_MHz": 0.157, "highest_NQR_line_MHz": 0.118}, "H2": {"Vzz_1e21_V_per_m2": 3.14, "asymmetry": 0.01, "isotope": "2H", "quadrupole_coupling_size_MHz": 0.217, "highest_NQR_line_MHz": 0.163}, "H3": {"Vzz_1e21_V_per_m2": 3.17, "asymmetry": 0.0, "isotope": "2H", "quadrupole_coupling_size_MHz": 0.219, "highest_NQR_line_MHz": 0.165}, "S": {"Vzz_1e21_V_per_m2": 15.6, "asymmetry": 0.03, "Vzz_axis": "towards a neighbouring H", "isotope": "33S", "quadrupole_coupling_size_MHz": 26.2, "highest_NQR_line_MHz": 13.1}}}, "ground_state": {"method": "r²SCAN+rVV10", "program": "dft", "energy_above_hull_meV_per_atom": 39, "magnetic_order": "none"}, "notes_on_the_results": {"notes": ["Among the atoms of S, Vzz lies along 2 different directions.", "By Löwdin's projections, S's p orbital along the axis of Vzz holds 1.22 electrons, and the two across it 1.67 each on average. These counts move charge from anions to cations, so they compare only between sites with like neighbours, and to about 0.03 electron. In our tests such counts followed large changes of a gradient, but not always those of about 10%."]}, "run_times": {"this_property": ["r²SCAN+rVV10 single point with electric field gradients (10 atoms, 224 k-points): 15 s on 4 vCPUs (Intel Xeon).", "r²SCAN+rVV10 single point (10 atoms, 224 k-points): 20 s on 4 vCPUs (Intel Xeon).", "Together these used 2.3 vCPU-minutes."]}}